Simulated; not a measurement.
{"formula": "NbSbO4", "space_group": "Pna2_1", "property": "relaxed structure and ground state", "method": {"name": "r²SCAN+rVV10", "program": "dft", "spin_orbit_shift_from": {"band gap": "r²SCAN+rVV10+SOC", "formation energy": "r²SCAN+rVV10+SOC"}, "in_general": "The crystal is relaxed with density functional theory in a plane-wave PAW code, using r²SCAN+rVV10, with spin. That is r²SCAN, a meta-GGA functional, with the nonlocal rVV10 term for dispersion forces. DFT starts from a learned potential's guess (PET-MAD or PET-OMat) where that lies near the starting structure, and from the starting structure too where the guess goes far. A few collinear magnetic orders are tried wherever a moment survives, and the relaxation keeps the starting symmetry unless such an order lowers it. All this is at 0 K, for perfectly ordered crystals, without zero-point energy, spin–orbit coupling or a Hubbard U."}, "values": {"volume_Å3_per_atom": 13.36, "density_g_per_cm3": 5.77, "formation_energy_eV_per_atom": -2.35, "cohesive_energy_eV_per_atom": 5.84, "band_gap_eV": 2.91, "least_direct_gap_eV": 2.99, "formation_energy_with_spin_orbit_eV_per_atom": -2.344, "band_gap_with_spin_orbit_eV": 2.9, "magnetic_order": "none"}, "structure": {"cell": {"a": 5.534, "b": 4.885, "c": 11.857}, "sites": [["Nb", "4a", 0.1041, 0.015, 0], ["Sb", "4a", 0.0452, 0.4591, 0.2536], ["O", "4a", 0.0763, 0.6948, 0.4332], ["O", "4a", 0.1486, 0.212, 0.537], ["O", "4a", 0.1418, 0.8344, 0.8348], ["O", "4a", 0.1743, 0.1684, 0.1449]], "relaxed_in": "r²SCAN+rVV10", "starting_structure": "a measured one from the Crystallography Open Database", "before_relaxation": {"space_group": "Pna2_1", "cell": {"a": 5.557, "b": 4.932, "c": 11.795}, "sites": [["Nb", "4a", 0.1055, 0.0083, 0], ["Sb", "4a", 0.0255, 0.4484, 0.2516], ["O", "4a", 0.0818, 0.7112, 0.4418], ["O", "4a", 0.1303, 0.2233, 0.5443], ["O", "4a", 0.1529, 0.8324, 0.8397], ["O", "4a", 0.1779, 0.1655, 0.1505]]}}, "measured": ["Measured at an unlisted temperature: a = 5.557 Å, b = 4.932 Å and c = 11.795 Å (Kristallografiya 26, 341, 1981; COD 1530606). The relaxed volume is 0.8% smaller. In the measured cell, the relaxed fractional coordinates put every atom within 0.15 Å of its measured place."], "notes_on_the_results": {"notes": ["Relaxed NbSbO₄: space group Pna2_1, 24 atoms in the primitive cell, 13.36 Å³ per atom, 5.77 g/cm³", "Neighbours: Nb has 6 O at 1.84 to 2.16 Å [NbO₆ octahedron, uneven bonds, angles 76 to 101°]. Sb has 5 O (3 at 2.01 to 2.07 and 2 at 2.43 to 2.50 Å). O1 has 2 Nb at 1.91 and 2.13 Å (126° apart) and 1 Sb at 2.43 Å. O2 has 2 Nb at 1.84 and 2.06 Å (152° apart). O3 has 2 Sb at 2.01 and 2.07 Å and 1 Nb at 2.16 Å. O4 has 1 Nb at 1.91 Å and 2 Sb at 2.05 and 2.50 Å. The shortest Sb–Sb distance is 3.44 Å, Nb–Sb 3.52 Å and Nb–Nb 3.60 Å.", "Formation energy: −2.350 eV per atom, from bcc Nb (space group Im-3m), rhombohedral Sb (space group R-3m) and O₂ molecules.", "Magnetism: no moments survive from a start with parallel spins.", "Band gap (r²SCAN+rVV10): 2.91 eV, indirect, from Γ to the zone-boundary point k = (0, 0.5, 0.5). The least direct gap is 2.99 eV, at a point near k = (0, 0.14, 0). Here k is in the reciprocal axes of the conventional cell.", "Band gap in r²SCAN+rVV10, with spin–orbit coupling: 2.90 eV, against 2.91 eV without it. With it the least direct gap is 2.97 eV.", "In r²SCAN+rVV10 the coupling raises the formation energy by 0.006 eV per atom, to −2.344."]}, "run_times": {"this_calculation": ["r²SCAN+rVV10 single point, 2 runs (24 atoms): 13 s (36 k-points, spin-polarised) and 13 s (120 k-points) on 16 vCPUs (Intel Xeon).", "r²SCAN+rVV10 single point (24 atoms, 24 k-points): 12 s on 4 vCPUs (AMD EPYC).", "r²SCAN+rVV10 relaxation (24 atoms, 36 k-points, 10 steps): 20 s on 16 vCPUs (Intel Xeon).", "r²SCAN+rVV10 single point with band energies, 2 runs (24 atoms, 36 k-points): 11 s (bands at 23 k-points) and 40 s (bands at 70 k-points) on 16 vCPUs.", "r²SCAN+rVV10+SOC single point with band energies (24 atoms, 24 k-points, bands at 15 k-points): 58 s on 16 vCPUs (Intel Xeon).", "Together these used 42 vCPU-minutes."]}}